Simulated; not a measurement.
{"formula": "TlSe", "space_group": "I4/mcm", "property": "an insulator's gap by GW with its levels iterated, and r²SCAN's screening held", "method": {"name": "evGW₀, starting from the crystal as relaxed in r²SCAN+rVV10", "program": "VASP 6.6.1; our DFT code", "as_run": ["evGW₀, by VASP on top of our DFT code's G₀W₀, on the structure that r²SCAN+rVV10 relaxed in our DFT code, without spin–orbit coupling or phonons. The levels in G are iterated, while the orbitals and the screening stay r²SCAN's."], "by_quantity": ["band gap, least direct gap: evGW₀"], "in_general": "The quasiparticle levels are put back into the Green's function until they reproduce themselves, while the orbitals and the screening stay r²SCAN's. That suits s and p semiconductors, and fails where r²SCAN's bands are poor. Spin–orbit coupling and phonons are left out. On nine simple solids it missed measured gaps, with phonons' effect removed, by 0.1 eV on average and 0.4 at worst. Our DFT code calculates the first step and VASP the further cycles. Our own scripts extrapolate the first step in plane waves and k-points, add the cycles' change, and interpolate onto denser bands."}, "notes": ["evGW₀, by VASP on top of our DFT code's G₀W₀, on the structure that r²SCAN+rVV10 relaxed in our DFT code, without spin–orbit coupling or phonons. The levels in G are iterated, while the orbitals and the screening stay r²SCAN's."], "caution": "Some of these results are doubtful; see the notes after them.", "values": {"band_gap_by_evGW₀_in_eV": 0.81, "least_direct_gap_by_evGW₀_in_eV": 1.4}, "structure": {"cell": {"a": 8.023, "c": 7.027}, "sites": [["Tl", "4a", 0, 0, 0.25], ["Tl", "4b", 0, 0.5, 0.25], ["Se", "8h", 0.1802, 0.6802, 0]], "relaxed_in": "r²SCAN+rVV10", "starting_structure": "a measured one from the Crystallography Open Database"}, "notes_on_the_results": {"notes": ["Band gap by evGW₀: 0.81 eV, indirect, from the zone-boundary point k = (1, 0, 0) to a point near k = (0.5, 0.5, 0.26). The least direct gap is 1.40 eV, at a point near k = (0, 0, 0.86). Here k is in the reciprocal axes of the conventional cell.", "Between the two edge states r²SCAN gives a gap of 0.16 eV, one step of GW from it gives 0.71 and evGW₀ gives 0.81.", "One step keeps only the share Z of the correction, 0.76 at the top and 0.78 at the bottom, and iterating the levels restores part of the rest.", "Convergence: the first step is our DFT code's, extrapolated in its k-mesh and basis, with a remainder that is fitted to higher cutoffs in small cells. What the cycles add to it is VASP's, on 8 k-points with the screening cut off at 100 eV. The numerical error is about ±0.10 eV, its largest part from the first step's extrapolations.", "So narrow a gap in r²SCAN screens too strongly, which these cycles don't mend. Spin–orbit coupling on Tl can narrow the gap by tenths of an eV or more where its p or d states form a band edge, above all a degenerate one."], "on_the_method": {"caveats": ["So narrow a gap in r²SCAN screens too strongly, which these cycles don't mend.", "The numerical error is about ±0.10 eV, its largest part from the first step's extrapolations."], "uncertainty_of_the_calculation": {"band gap": "0.1 eV"}}}, "run_times": {"this_calculation": ["Our DFT code, G₀W₀@r²SCAN quasiparticle energies with their ground state, 4 runs (8 atoms): from 40 s (4 k-points, 571 bands, 100 eV screening cutoff) to 3.6 min (32 k-points, 571 bands, 100 eV screening cutoff) on 4 vCPUs (AMD EPYC), summing to 8.9 min.", "Our DFT code, G₀W₀@r²SCAN quasiparticle energies with their ground state, 2 runs (8 atoms): 4.5 min (4 k-points, 2,227 bands, 260 eV screening cutoff) and 6.4 min (4×4×4 k-mesh, 571 bands, 100 eV screening cutoff) on 16 vCPUs (AMD EPYC)."]}}